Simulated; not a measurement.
{"formula": "Cs2SnSb", "space_group": "Pmc2_1", "property": "electric field gradients and quadrupole couplings", "method": {"name": "r²SCAN+rVV10", "program": "dft", "known_error": "In our tests on 74 crystals, 83 quadrupole couplings of various elements lay typically 10% from the measured ones, and within 25% four times in five, though small ones can be far off."}, "notes": ["The gradients are for atoms at rest. Vzz is the tensor's principal value of largest size. A coupling is the size of eQVzz/h, for the isotope's tabulated quadrupole moment Q (Stone, IAEA, INDC(NDS)-0833, 2021). A site's number counts its element's sites in the structure's order.", "Spin–orbit coupling is left out, which can move the gradients at and beside Sn and Sb. In our tests it moved some heavy elements' by next to nothing, and Bi's in Bi₂Se₃ by over half."], "caution": "Some of these results are doubtful; see the notes after them.", "structure": {"cell": {"a": 6.615, "b": 7.294, "c": 14.059}, "sites": [["Cs", "2a", 0, 0.1086, 0], ["Cs", "2a", 0, 0.331, 0.3218], ["Cs", "2b", 0.5, 0.119, 0.1835], ["Cs", "2b", 0.5, 0.329, 0.8517], ["Sn", "4c", 0.2304, 0.3994, 0.589], ["Sb", "2a", 0, 0.1728, 0.7245], ["Sb", "2b", 0.5, 0.1835, 0.4651]], "relaxed_in": "r²SCAN+rVV10", "starting_structure": "a guess, made by putting other elements into another crystal's structure, and relaxing or resizing it with learned potentials"}, "values": {"sites": {"Cs1": {"Vzz_1e21_V_per_m2": -6.53, "asymmetry": 0.62, "isotope": "133Cs", "quadrupole_coupling_size_MHz": 0.542, "highest_NQR_line_MHz": 0.111}, "Cs2": {"Vzz_1e21_V_per_m2": 6.03, "asymmetry": 0.31, "isotope": "133Cs", "quadrupole_coupling_size_MHz": 0.5, "highest_NQR_line_MHz": 0.106}, "Cs3": {"Vzz_1e21_V_per_m2": -4.49, "asymmetry": 0.63, "isotope": "133Cs", "quadrupole_coupling_size_MHz": 0.373, "highest_NQR_line_MHz": 0.077}, "Cs4": {"Vzz_1e21_V_per_m2": -3.23, "asymmetry": 0.6, "isotope": "133Cs", "quadrupole_coupling_size_MHz": 0.268, "highest_NQR_line_MHz": 0.055}, "Sn": {"Vzz_1e21_V_per_m2": -12.0, "asymmetry": 0.83}, "Sb1": {"Vzz_1e21_V_per_m2": -31.4, "asymmetry": 0.4, "Vzz_axis": "at 87° to its shortest bond (to Sn)", "isotope": "121Sb", "quadrupole_coupling_size_MHz": 413, "highest_NQR_line_MHz": 120}, "Sb2": {"Vzz_1e21_V_per_m2": -29.4, "asymmetry": 0.01, "Vzz_axis": "at 87° to its shortest bond (to Sn)", "isotope": "121Sb", "quadrupole_coupling_size_MHz": 385, "highest_NQR_line_MHz": 116}}}, "ground_state": {"method": "r²SCAN+rVV10", "program": "dft", "energy_above_hull_meV_per_atom": 0, "magnetic_order": "none"}, "notes_on_the_results": {"notes": ["By Löwdin's projections, Sb1's p orbital along the axis of Vzz holds 1.43 electrons, and the two across it 1.10 each on average; Sb2's p orbital along the axis of Vzz holds 1.42 electrons, and the two across it 1.10 each on average. These counts move charge from anions to cations, so they compare only between sites with like neighbours, and to about 0.03 electron. In our tests such counts followed large changes of a gradient, but not always those of about 10%.", "Where the asymmetry is near 1, Vzz's sign and axis say little.", "The remaining notes are on the crystal's structure and ground state.", "In r²SCAN+rVV10, a gap as narrow as this crystal's is often half the real one, or less."]}, "run_times": {"this_property": ["r²SCAN+rVV10 single point with electric field gradients (16 atoms, 64 k-points): 14 s on 16 vCPUs (AMD EPYC).", "r²SCAN+rVV10 single point (16 atoms, 64 k-points): 20 s on 16 vCPUs (AMD EPYC).", "Together these used 9.1 vCPU-minutes."]}}